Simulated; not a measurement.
{"material": "amorphous SiO₂/largely crystalline HfO₂ with an oxide layer of 75% Na and 25% Ta", "family": "dipole layers between amorphous silica and largely crystalline hafnia", "design": {"dopant": "Na", "codopant": "Ta", "share": 25}, "added_cations_1e14_per_cm2": {"Na": 5.44, "Ta": 1.81}, "method": "Learned potentials made this structure. NEP89 quenched the two films, and PET-MAD relaxed them, and then, with every mass set to 25 u, melted the middle of the stack at 5000 K, held it at 3200 K for 4.5 ps, cooled it to 1400 K in 9 ps and then to 100 K, and relaxed it. r²SCAN at 500 eV (PAW, Γ point, dipole correction) then relaxed it for up to 12 steps, towards 0.12 eV/Å. Atoms tagged 0 stayed where the potentials put them, and those tagged 2 moved as one body. The undoped stacks' and crystalline oxides' values were calculated beforehand in the DFT code, with the same PAW files. A threshold shift is the vacuum step of a blank, which is the same stack with a layer of HfO₂, less this stack's.", "check_against_measurements": "This method missed its check: for six elements, differences between mean shifts were 0.32 V off, where 0.25 was allowed and predicting no change gives 0.44. That supports a large change's direction, and not its size. The other quantities are unchecked. No measured shift was compared for Na.", "limits": "There is no silicon channel, gate metal or fixed charge, and the layer was put at the interface by hand. The potentials have no explicit long-range electrostatics. PET-MAD's energies favour large dipoles more than r²SCAN's do, so it probably exaggerates differences between layers. The slab's free faces can set its gap. The melt's height is fixed by an assumed volume for each oxide, which the added thickness mostly repeats.", "note": "This is one small glass. Its step scatters from glass to glass by 0.6 to 1.2 V, depending on the layer, so only the mean of many is a prediction. A state's shares are as the DFT code divides it among the atoms, and another division would give other shares.", "zero_of_the_shifts": "The blank only adds HfO₂ to HfO₂, which should shift nothing, yet its vacuum step lies 0.26 ± 0.05 V from that of the stack with no layer, for an unknown cause. So the zero of these shifts is unsure by about that much, and those from the blank were mostly more negative than the measured ones.", "threshold_shift_of_all_cells_V": {"mean": -1.334, "standard_error": 0.088, "cells": 127, "mean_from_the_stack_with_no_layer": -1.066}, "r2SCAN": {"vacuum_step_hafnia_less_silica_eV": 0.176, "slab_gap_eV": 3.941, "highest_filled_state_shares": {"O": 0.94, "Si": 0.04, "Hf": 0.01, "Na": 0.02, "Ta": 0.0}, "lowest_empty_state_shares": {"O": 0.65, "Si": 0.25, "Hf": 0.0, "Na": 0.1, "Ta": 0.0}, "threshold_shift_V": -1.676, "largest_force_left_eV_per_angstrom": 0.106, "dopants": {"Na": {"effective_coordination_number": 3.95, "oxygen_bond_angstrom": 2.366, "share_of_its_oxygens_on_Si": 0.64, "share_of_its_oxygens_on_Hf": 0.45}, "Ta": {"effective_coordination_number": 5.57, "oxygen_bond_angstrom": 1.976, "share_of_its_oxygens_on_Si": 0.18, "share_of_its_oxygens_on_Hf": 0.73}}, "Si_O_Si_bridges": 43, "oxygens_on_one_Si": 11, "O_O_bonds": 0}, "structure_from_the_learned_potentials": {"cell_angstrom": [10.5, 10.5, 29.0], "elements": "O Si O O O O Si O O O Si O O O Si O O Si O Si O Si O O O Si O Si Si O Si Si O O O O Si O O O O O Si O O O O O Si Si Si Si O O O O O O O O Si O O Si Si Si O O Si O Si O O Hf O Hf Hf Hf Hf O Hf O Hf Hf O O Hf O Hf O Hf O Hf O O Hf O O O Hf O Hf O O O O O O O O O O Hf O O O O O O O O O O O Hf Hf Hf O Hf O O Hf O O O O Hf O Hf O Hf O O O Na Na O Ta O Na O O Ta O O Na O Na O Na", "tags": "0101000010011010010001010111010000100011110111101101010110111110100100111122112212211212121122221111122122211221212221111222122111121211122221211111111111111111", "positions_angstrom": [[2.121, 7.28, 5.414], [5.708, 8.686, 10.089], [10.264, 1.556, 8.149], [6.003, 1.686, 12.332], [2.691, 8.242, 7.904], [8.355, 8.876, 6.969], [4.831, 10.38, 6.298], [0.05, 10.174, 6.188], [5.761, 1.981, 10.0], [6.27, 8.581, 8.537], [0.687, 0.964, 6.926], [1.099, 6.009, 13.285], [1.394, 2.391, 10.127], [10.127, 7.461, 5.785], [0.816, 4.438, 13.249], [0.096, 8.623, 8.201], [5.405, 4.219, 6.564], [4.629, 4.938, 10.236], [1.073, 3.748, 7.754], [0.381, 2.865, 8.908], [3.674, 9.359, 5.72], [9.099, 4.225, 11.115], [3.021, 3.514, 5.891], [6.721, 7.618, 10.782], [0.8, 4.905, 5.43], [5.914, 4.116, 15.893], [5.869, 8.595, 14.37], [6.46, 2.805, 11.217], [0.868, 6.426, 5.998], [5.842, 4.313, 11.093], [1.425, 3.586, 6.179], [3.498, 0.993, 8.52], [4.831, 1.484, 5.824], [4.603, 10.494, 7.89], [8.553, 8.0, 12.711], [6.742, 6.724, 6.807], [9.913, 8.779, 6.739], [4.023, 2.496, 8.123], [3.541, 0.585, 10.039], [3.43, 3.868, 10.159], [7.479, 0.132, 16.202], [8.452, 5.723, 11.075], [6.857, 8.356, 7.051], [6.304, 6.076, 18.658], [1.987, 3.674, 12.44], [9.839, 3.894, 9.68], [3.918, 6.101, 11.088], [1.055, 6.288, 7.617], [0.173, 3.017, 16.096], [7.65, 6.93, 12.017], [1.317, 7.613, 8.507], [2.052, 7.322, 13.657], [0.813, 2.128, 5.776], [8.041, 3.012, 11.244], [2.126, 0.716, 7.668], [2.568, 8.047, 12.266], [3.63, 1.876, 11.934], [6.137, 9.443, 6.055], [5.729, 10.057, 10.979], [1.667, 7.251, 10.023], [3.06, 7.457, 10.873], [9.961, 4.105, 12.463], [6.912, 5.405, 15.698], [5.452, 5.758, 7.177], [4.853, 1.017, 11.032], [3.242, 7.932, 6.386], [4.287, 6.706, 6.571], [4.142, 8.33, 10.065], [4.372, 2.923, 6.58], [5.309, 5.519, 8.784], [2.594, 2.89, 11.156], [1.316, 8.293, 14.628], [3.623, 2.106, 18.631], [8.017, 6.15, 17.331], [2.625, 3.438, 21.565], [4.376, 4.852, 22.051], [4.288, 6.154, 18.051], [9.669, 3.384, 19.268], [4.375, 10.1, 22.064], [6.13, 5.964, 21.77], [6.46, 8.037, 19.632], [9.624, 3.435, 21.569], [0.875, 4.85, 22.051], [2.606, 8.637, 19.448], [2.628, 10.098, 17.972], [2.625, 0.712, 21.768], [9.641, 8.783, 19.43], [4.374, 8.726, 23.536], [0.86, 0.631, 18.127], [7.872, 3.477, 23.523], [4.639, 0.464, 18.259], [5.953, 9.216, 18.148], [9.626, 2.184, 23.152], [2.625, 8.686, 21.581], [4.372, 3.48, 23.521], [0.876, 10.098, 22.064], [6.346, 1.841, 18.405], [4.355, 7.439, 19.604], [2.543, 7.322, 17.771], [0.959, 6.045, 18.156], [7.858, 9.624, 20.002], [7.877, 4.85, 22.054], [0.875, 6.284, 23.581], [9.945, 6.448, 16.982], [4.376, 1.041, 23.581], [6.123, 3.44, 21.567], [6.123, 8.688, 21.581], [0.911, 9.973, 19.968], [7.982, 4.383, 20.027], [0.876, 1.04, 23.582], [0.878, 3.479, 23.521], [6.47, 2.623, 15.695], [2.626, 7.431, 23.16], [4.384, 4.581, 19.866], [7.881, 6.284, 23.584], [9.625, 0.707, 21.773], [6.128, 0.713, 21.77], [2.628, 4.825, 17.863], [7.887, 3.881, 17.712], [9.2, 1.643, 18.325], [0.779, 7.46, 19.557], [9.627, 5.962, 21.766], [9.624, 8.684, 21.579], [4.376, 6.285, 23.58], [6.237, 3.815, 19.163], [7.874, 10.098, 22.066], [6.126, 2.188, 23.151], [0.755, 4.752, 19.826], [2.567, 3.475, 19.436], [10.125, 9.66, 17.727], [4.763, 10.444, 16.28], [2.626, 2.189, 23.15], [4.231, 10.007, 19.979], [2.624, 5.964, 21.765], [1.15, 1.796, 16.477], [6.575, 6.2, 12.961], [5.388, 6.533, 14.489], [7.876, 1.039, 23.586], [9.627, 7.43, 23.16], [0.876, 8.726, 23.536], [6.127, 7.433, 23.162], [0.085, 3.981, 17.433], [7.871, 8.724, 23.537], [7.682, 7.878, 16.397], [2.87, 8.913, 16.027], [7.26, 9.917, 12.819], [3.418, 6.668, 14.266], [7.817, 1.84, 16.922], [0.773, 3.874, 14.797], [4.723, 1.922, 14.203], [9.205, 2.441, 15.717], [5.006, 7.284, 16.468], [6.209, 9.097, 16.159], [4.819, 4.455, 14.757], [5.185, 4.253, 17.349], [2.785, 4.705, 15.495], [8.344, 7.259, 19.101], [7.697, 6.328, 9.1], [0.929, 2.216, 19.459], [9.63, 8.033, 14.875]]}, "structure_after_r2SCAN": {"cell_angstrom": [10.5, 10.5, 29.0], "elements": "O Si O O O O Si O O O Si O O O Si O O Si O Si O Si O O O Si O Si Si O Si Si O O O O Si O O O O O Si O O O O O Si Si Si Si O O O O O O O O Si O O Si Si Si O O Si O Si O O Hf O Hf Hf Hf Hf O Hf O Hf Hf O O Hf O Hf O Hf O Hf O O Hf O O O Hf O Hf O O O O O O O O O O Hf O O O O O O O O O O O Hf Hf Hf O Hf O O Hf O O O O Hf O Hf O Hf O O O Na Na O Ta O Na O O Ta O O Na O Na O Na", "tags": "0101000010011010010001010111010000100011110111101101010110111110100100111122112212211212121122221111122122211221212221111222122111121211122221211111111111111111", "positions_angstrom": [[2.121, 7.28, 5.414], [5.731, 8.714, 10.09], [10.264, 1.556, 8.149], [6.032, 1.707, 12.314], [2.691, 8.242, 7.904], [8.355, 8.876, 6.969], [4.831, 10.38, 6.298], [0.05, 10.174, 6.188], [5.804, 2.022, 9.984], [6.27, 8.581, 8.537], [0.687, 0.964, 6.926], [1.196, 6.136, 13.176], [1.419, 2.409, 10.105], [10.127, 7.461, 5.785], [0.9, 4.567, 13.196], [0.096, 8.623, 8.201], [5.405, 4.219, 6.564], [4.639, 4.965, 10.243], [1.073, 3.748, 7.754], [0.381, 2.865, 8.908], [3.674, 9.359, 5.72], [9.132, 4.276, 11.114], [3.021, 3.514, 5.891], [6.783, 7.684, 10.763], [0.8, 4.905, 5.43], [6.106, 4.272, 15.826], [6.006, 8.732, 14.285], [6.489, 2.84, 11.22], [0.868, 6.426, 5.998], [5.847, 4.336, 11.1], [1.425, 3.586, 6.179], [3.498, 0.993, 8.52], [4.831, 1.484, 5.824], [4.603, 10.494, 7.89], [8.669, 8.058, 12.642], [6.742, 6.724, 6.807], [9.913, 8.779, 6.739], [4.023, 2.496, 8.123], [3.566, 0.596, 10.037], [3.432, 3.918, 10.1], [7.674, 0.312, 16.099], [8.497, 5.774, 11.026], [6.857, 8.356, 7.051], [6.521, 6.27, 18.577], [2.034, 3.765, 12.379], [9.842, 3.896, 9.67], [3.936, 6.133, 11.091], [1.055, 6.288, 7.617], [0.355, 3.191, 16.049], [7.733, 6.995, 11.982], [1.317, 7.613, 8.507], [2.16, 7.414, 13.632], [0.813, 2.128, 5.776], [8.065, 3.074, 11.274], [2.126, 0.716, 7.668], [2.656, 8.15, 12.238], [3.673, 1.95, 11.883], [6.137, 9.443, 6.055], [5.741, 10.094, 10.96], [1.689, 7.27, 10.021], [3.09, 7.493, 10.86], [10.026, 4.21, 12.44], [7.076, 5.576, 15.613], [5.452, 5.758, 7.177], [4.882, 1.061, 11.016], [3.242, 7.932, 6.386], [4.287, 6.706, 6.571], [4.174, 8.339, 10.028], [4.372, 2.923, 6.58], [5.309, 5.519, 8.784], [2.616, 2.947, 11.121], [1.451, 8.394, 14.612], [3.839, 2.29, 18.561], [8.21, 6.325, 17.25], [2.867, 3.646, 21.481], [4.618, 5.06, 21.967], [4.496, 6.332, 17.992], [9.908, 3.577, 19.22], [4.617, 10.307, 21.98], [6.372, 6.172, 21.687], [6.674, 8.251, 19.55], [9.866, 3.642, 21.485], [1.117, 5.058, 21.967], [2.833, 8.828, 19.37], [2.86, 10.278, 17.884], [2.867, 0.92, 21.684], [9.858, 8.982, 19.346], [4.616, 8.934, 23.452], [1.102, 0.823, 18.071], [8.114, 3.685, 23.44], [4.848, 0.653, 18.156], [6.173, 9.4, 18.035], [9.868, 2.392, 23.069], [2.867, 8.894, 21.497], [4.614, 3.688, 23.438], [1.118, 10.306, 21.98], [6.559, 2.02, 18.341], [4.585, 7.64, 19.526], [2.762, 7.512, 17.711], [1.172, 6.251, 18.075], [8.082, 9.832, 19.911], [8.119, 5.058, 21.97], [1.117, 6.492, 23.498], [10.139, 6.632, 16.921], [4.618, 1.249, 23.497], [6.365, 3.648, 21.483], [6.365, 8.895, 21.497], [1.144, 10.179, 19.884], [8.219, 4.596, 19.93], [1.118, 1.248, 23.499], [1.12, 3.686, 23.438], [6.677, 2.784, 15.636], [2.868, 7.639, 23.076], [4.607, 4.785, 19.782], [8.123, 6.492, 23.501], [9.867, 0.915, 21.689], [6.37, 0.92, 21.687], [2.836, 5.008, 17.781], [8.06, 4.06, 17.612], [9.418, 1.853, 18.268], [0.996, 7.664, 19.474], [9.869, 6.17, 21.683], [9.866, 8.892, 21.496], [4.618, 6.493, 23.496], [6.463, 4.009, 19.094], [8.116, 10.306, 21.982], [6.368, 2.396, 23.068], [0.988, 4.958, 19.744], [2.798, 3.676, 19.354], [10.343, 9.878, 17.654], [4.953, 10.625, 16.17], [2.868, 2.396, 23.066], [4.481, 10.208, 19.885], [2.866, 6.172, 21.682], [1.377, 2.001, 16.418], [6.653, 6.269, 12.907], [5.508, 6.675, 14.459], [8.118, 1.247, 23.502], [9.869, 7.638, 23.076], [1.118, 8.933, 23.452], [6.369, 7.641, 23.078], [0.278, 4.174, 17.367], [8.113, 8.932, 23.454], [7.857, 8.031, 16.276], [3.063, 9.062, 15.944], [7.347, 9.957, 12.733], [3.523, 6.741, 14.223], [8.021, 2.013, 16.878], [0.918, 4.054, 14.748], [4.904, 1.98, 14.279], [9.404, 2.596, 15.661], [5.178, 7.458, 16.394], [6.412, 9.284, 16.058], [4.986, 4.568, 14.705], [5.388, 4.425, 17.288], [2.967, 4.743, 15.464], [8.55, 7.479, 18.993], [7.725, 6.38, 9.076], [1.159, 2.42, 19.388], [9.775, 8.216, 14.849]]}, "run_times": ["melt and quench of 2 cells with the learned potential PET-MAD, 64 runs (160 atoms): 1,994 to 6,026 s each on 4 vCPUs (AMD EPYC, Intel Xeon).", "r²SCAN relaxation, 127 runs (160 atoms): 106 to 1,113 s each on 16 vCPUs (AMD EPYC, Intel Xeon).", "HSE06 single point, 4 runs (160 atoms): 590 to 739 s each on 16 vCPUs (AMD EPYC, Intel Xeon)."]}